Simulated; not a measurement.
{"film": "borophosphosilicate glass with three B and two P to 14 Si", "guest": "Ti", "charge": "0", "method": "Plane-wave PAW DFT in our DFT code, at Γ, in fixed periodic cells with one added atom of the guest. Many starts were proposed by a learned potential, and r²SCAN found every structure here, with a cutoff of 330 eV, coarse grids and a held total spin. Energies are single points at those structures, with a free spin and the program's search for lower electronic states, in r²SCAN, r²SCAN+rVV10 and PBEsol at 570 eV, and in HSE06 and DD-PBE0 at 510 eV. (The cutoffs are smooth, and the program's warnings quote their upper ends, 10% higher.) Another method may prefer another site, spin or path than r²SCAN's. DD-PBE0 is PBE0 with 1/ε∞ of exact exchange, here 0.46. A full shell with a wide gap was tested for a magnetic state only in r²SCAN. There is no spin–orbit coupling, and no thermal or zero-point term. A cell's highest filled and lowest empty Kohn–Sham levels are given where they lie at the guest, shifted for its images, which can put them outside the gap.", "cells": "The film is modelled by 5 periodic cells, with no surface, which were chosen from 12 for a low energy and a wide gap. Each was built from chosen groups, with no dangling bond, by Wooten, Winer and Weaire's bond switching on our own rough springs, at a chosen 2.18 g/cm³, so its chemistry is assumed, and a deposited film has more defects. The learned potential PET-MAD-S 1.6 then relaxed each, with or without a brief anneal, and kept whichever of 40 or more local disturbances lowered it, and r²SCAN+rVV10 relaxed it to zero stress. This record uses 2 of them.", "check_against_measurements": "This film and charge haven't been checked. In the method's main check, which it missed, singly charged ions' barriers in SiO₂ and As₂Se₃ were about a quarter too low. Six looser comparisons were from 56% too low to 31% too high, and four disputed or doubtful measurements were missed by factors of 2 to 9.", "known_errors": "Cells' barriers scatter by a median 21% of their mean. A missed chain leaves a barrier too high, and a missed site too low. Searched twice as hard from another seed, 11 barriers under 2.8 eV moved by a mean of 7% (37% at worst). Higher ones are usually too high: 11 moved by a mean of 12% (39% at worst), mostly downwards. The RPA, at r²SCAN's structures, differed from 113 full shells' barriers by a mean of 4%, and VASP's r²SCAN from 14 barriers by 1%. In cells four times as large, 9 barriers at charge +1 moved by a mean of 1.4%, and 3 other saddles weren't found again. Real films have rarer and deeper traps, and other defects, than a few small cells do.", "film_alone": {"atoms_in_a_cell": {"Si": 28, "B": 6, "P": 4, "O": 75}, "density_g_per_cm3": 2.26, "r²SCAN_permittivity_at_Γ_as_a_median_of_three_cells": {"static": 3.95, "optical": 2.19}, "gap_at_Γ_eV": {"r²SCAN": 5.89, "r²SCAN+rVV10": 5.76, "PBEsol": 5.25, "HSE06": 7.01, "DD-PBE0": 9.91}}, "definitions": "A cell's barrier is the highest top on the lowest chain of hops found that takes the guest from its lowest site to a site at least 10 Å away, and counts from the lowest site. The search, in r²SCAN, pulled the guest from the low sites in many directions, ran elastic bands between some of them, converged the saddles that mattered, and relaxed to both sides of each. The other methods were run only at the first site and r²SCAN's one or two highest tops, so they can miss their own highest. It's that atom's own barrier, with no field and no other defect. The charge is the whole cell's, and the barrier has no correction for its images. The film's strain energy is that of its atoms as they stand, with the guest taken away, over the untouched film. Its lasting change compares the last site with the first, each emptied and relaxed. Two of the film's atoms count as bonded up to 0.33 Å over their covalent radii's sum, unless both are Si, Ge, B or P and they share two or more N, O or C neighbours. A bond is listed as broken or made only if their distance also changes by over 0.5 Å, and a metal's contacts with metals, Si or Ge aren't listed.", "this_charge's_mean_energy_over_the_stablest_at_mid-gap_eV": {"r²SCAN": 0.0, "HSE06": 0.16}, "mean_barrier_eV": {"r²SCAN": 4.67, "r²SCAN+rVV10": 4.66, "PBEsol": 4.6, "HSE06": 4.53, "DD-PBE0": 4.49}, "methods_spread_percent_of_r²SCAN's": 4, "methods_agree_on_the_cells'_order": true, "rates": {"about": "log₁₀ of the rate a second of such a move, from each method's mean barrier, with an assumed prefactor of 10¹³ a second, no field, and the film and the charge unchanged. An error of 0.2 eV is 1.5 powers of ten at 400 °C.", "100 °C": {"r²SCAN": -50.1, "r²SCAN+rVV10": -49.9, "PBEsol": -49.1, "HSE06": -48.2, "DD-PBE0": -47.6, "r²SCAN's_slowest_and_fastest_cells": [-82.3, -17.8]}, "400 °C": {"r²SCAN": -22.0, "r²SCAN+rVV10": -21.9, "PBEsol": -21.4, "HSE06": -20.9, "DD-PBE0": -20.6, "r²SCAN's_slowest_and_fastest_cells": [-39.9, -4.1]}}, "by_cell": {"cell 1": {"search": "5 paths that a learned potential proposed, 563 pulls (44 of them drawing together atoms of the film that had lost a bond) and 12 bands met 240 sites and 61 converged saddles, in 30,086 force calls, of which the last 4,046 gained little or nothing.", "barrier_eV": {"r²SCAN": 2.28, "r²SCAN+rVV10": 2.28, "PBEsol": 2.21, "HSE06": 1.91, "DD-PBE0": 1.61}, "r²SCAN": {"lowest_site": {"film's_bonds_changed": {"broken": {"P–O": 3}}, "neighbours_Å": "O 1.79, O 1.79, O 1.80, O 1.84", "guest's_Bader_charge_e": 2.31, "cell's_moment_μB": 2.0, "guest's_Hirshfeld_moment_μB": 0.14, "highest_filled_level": {"over_the_film's_valence_edge_eV": 2.32, "share_on_the_guest": 0.05}, "lowest_empty_level": {"over_the_film's_valence_edge_eV": 4.25, "share_on_the_guest": 0.22}, "film's_strain_energy_eV": 12.97, "atoms_within_3.6_Å_of_the_guest_xyz": "O 0.33 -0.81 1.56; O -1.20 1.28 0.35; O 1.51 0.73 -0.66; O -0.70 -1.32 -1.07; P -1.88 -2.19 -0.37; B -2.32 1.98 0.08; Si 2.37 2.05 -0.35; Si 0.71 -1.34 3.02; O 1.95 2.62 1.09; O -2.99 1.67 -1.08"}, "highest_top": {"distance_from_the_lowest_site_Å": 11.1, "film's_bonds_changed_since_then": {"broken": {"B–O": 1}, "made": {"B–O": 2, "P–O": 2}}, "neighbours_Å": "O 2.10, O 2.12, O 2.24, O 2.27, O 2.37", "guest's_Bader_charge_e": 1.58, "cell's_moment_μB": 2.0, "guest's_Hirshfeld_moment_μB": 1.74, "highest_filled_level": {"over_the_film's_valence_edge_eV": 3.19, "share_on_the_guest": 0.83}, "lowest_empty_level": {"over_the_film's_valence_edge_eV": 4.66, "share_on_the_guest": 0.82}, "film's_strain_energy_eV": 7.5, "atoms_within_3.6_Å_of_the_guest_xyz": "O 0.57 0.69 -1.90; O -0.14 -1.58 -1.42; O -1.03 1.03 1.70; O -2.04 0.81 -0.59; O 0.84 -1.35 1.76; P 0.61 -0.73 -2.41; Si -2.54 0.98 0.97; O 2.92 0.32 -0.35; B -0.16 -1.32 2.77; B -0.42 2.09 2.41; O 2.49 -2.17 -0.09; O -1.36 -1.88 2.49; Si 3.03 -1.10 -1.14; O 2.12 -1.16 -2.50; Si 2.13 -2.40 1.48; Si -2.84 0.61 -2.03; O -3.21 -0.38 1.46"}, "hops": [{"top_eV": 2.14, "neighbours_at_the_top_Å": "O 1.83, O 1.84, O 1.89, O 2.48, O 2.51", "next_site_eV": 1.15, "neighbours_there_Å": "O 1.85, O 1.86, O 2.14, O 2.18, O 2.43", "guest_moves_Å": 2.3, "film's_largest_move_Å": 3.1, "lesser_sites_passed": 3}, {"top_eV": 1.8, "neighbours_at_the_top_Å": "O 1.96, O 2.23, O 2.23, O 2.25, B 2.32, O 2.34", "next_site_eV": 0.81, "neighbours_there_Å": "O 2.09, O 2.10, O 2.13, O 2.24, O 2.28, O 2.39, O 2.70", "guest_moves_Å": 3.6, "film's_largest_move_Å": 1.6, "lesser_sites_passed": 4}, {"top_eV": 1.97, "neighbours_at_the_top_Å": "O 2.12, O 2.20, O 2.24, O 2.25, O 2.28, O 2.56, O 2.67", "next_site_eV": 1.2, "neighbours_there_Å": "O 2.04, O 2.10, O 2.22, O 2.26, O 2.28, O 2.40", "guest_moves_Å": 3.2, "film's_largest_move_Å": 1.5, "lesser_sites_passed": 4}, {"top_eV": 1.85, "neighbours_at_the_top_Å": "O 2.08, O 2.09, O 2.20, O 2.23, O 2.31, O 2.65", "next_site_eV": 1.24, "neighbours_there_Å": "O 2.04, O 2.11, O 2.22, O 2.26, O 2.27, O 2.42", "guest_moves_Å": 0.1, "film's_largest_move_Å": 1.2, "lesser_sites_passed": 1}, {"top_eV": 2.13, "neighbours_at_the_top_Å": "O 2.01, O 2.07, O 2.13, O 2.21", "next_site_eV": 0.89, "neighbours_there_Å": "O 2.04, O 2.08, O 2.27, O 2.29, O 2.41", "guest_moves_Å": 3.7, "film's_largest_move_Å": 1.3, "lesser_sites_passed": 1}, {"top_eV": 2.28, "neighbours_at_the_top_Å": "O 2.10, O 2.12, O 2.24, O 2.27, O 2.37", "next_site_eV": 1.28, "neighbours_there_Å": "O 2.11, O 2.13, O 2.21, O 2.22, O 2.30, O 2.36", "guest_moves_Å": 6.8, "film's_largest_move_Å": 4.4, "lesser_sites_passed": 6}], "film's_bonds_changed_at_the_end": {"broken": {"B–O": 1}, "made": {"B–O": 2, "P–O": 2}}, "lasting_change_in_the_film_eV": 4.35}}, "cell 2": {"search": "3 paths that a learned potential proposed, 386 pulls (150 of them drawing together atoms of the film that had lost a bond) and 8 bands met 297 sites and 19 converged saddles, in 31,416 force calls, of which the last 14,824 gained little or nothing.", "barrier_eV": {"r²SCAN": 7.06, "r²SCAN+rVV10": 7.04, "PBEsol": 6.99, "HSE06": 7.14, "DD-PBE0": 7.38}, "r²SCAN": {"lowest_site": {"film's_bonds_changed": {"broken": {"Si–O": 4, "P–O": 2}, "made": {"Si–O": 4}}, "neighbours_Å": "O 1.78, O 1.81, O 1.82, O 1.88, O 2.47", "guest's_Bader_charge_e": 2.35, "cell's_moment_μB": 0, "lowest_empty_level": {"over_the_film's_valence_edge_eV": 3.93, "share_on_the_guest": 0.75}, "film's_strain_energy_eV": 14.58, "atoms_within_3.6_Å_of_the_guest_xyz": "O -1.13 1.02 0.93; O 1.13 1.21 -0.74; O -0.94 -0.46 -1.49; O -0.06 -1.58 1.01; O 1.55 0.56 1.85; B -0.74 -0.52 -2.83; O 1.65 -2.09 -1.36; B 2.41 -0.55 1.75; O 2.89 -0.79 0.50; P -2.18 2.20 0.62; Si -1.23 -2.50 1.63; Si 2.38 2.12 -1.15; O 0.40 -0.02 -3.41"}, "highest_top": {"distance_from_the_lowest_site_Å": 3.7, "film's_bonds_changed_since_then": {"broken": {"Si–O": 3, "P–O": 1}, "made": {"Si–O": 3, "P–O": 1}}, "neighbours_Å": "O 1.78, O 1.84, O 2.13, O 2.28, O 2.74, O 2.75, O 2.79", "guest's_Bader_charge_e": 1.96, "cell's_moment_μB": 0.0, "guest's_Hirshfeld_moment_μB": 0.91, "film's_strain_energy_eV": 13.65, "atoms_within_3.6_Å_of_the_guest_xyz": "O -0.05 1.38 1.14; O -0.39 -0.05 -1.80; O 0.03 -2.06 -0.53; O -0.89 -1.34 1.62; Si 0.22 -2.46 1.04; Si -0.61 -1.65 -2.02; O -2.65 -0.66 0.09; O 2.42 0.85 -0.99; O 1.59 -1.75 1.49; B -0.78 2.37 1.74; P -2.50 -1.53 1.41; B 3.17 -0.26 -1.38; Si 3.09 -1.18 1.16; O -1.38 2.79 -1.65; O 3.31 -1.26 -0.45"}, "hops": [{"top_eV": 4.64, "top_is": "the highest point of a pull or a band, as no saddle converged", "neighbours_at_the_top_Å": "O 1.76, O 1.77, O 1.79, O 2.02, O 2.51", "next_site_eV": 2.22, "neighbours_there_Å": "O 1.76, O 1.77, O 1.79, O 2.04, O 2.63", "guest_moves_Å": 0.6, "film's_largest_move_Å": 2.2, "lesser_sites_passed": 1}, {"top_eV": 5.39, "top_is": "the highest point of a pull or a band, as no saddle converged", "neighbours_at_the_top_Å": "O 1.74, O 1.75, O 1.98, O 2.61, O 2.66", "next_site_eV": 2.19, "neighbours_there_Å": "O 1.75, O 1.83, O 1.90, O 2.14, O 2.15, O 2.68", "guest_moves_Å": 3.1, "film's_largest_move_Å": 2.2, "lesser_sites_passed": 1}, {"top_eV": 7.06, "top_is": "the highest point of a pull or a band, as no saddle converged", "neighbours_at_the_top_Å": "O 1.78, O 1.84, O 2.13, O 2.28, O 2.74, O 2.75, O 2.79", "next_site_eV": 3.62, "neighbours_there_Å": "O 1.74, O 1.79, O 1.79, O 2.16, O 2.28", "guest_moves_Å": 2.2, "film's_largest_move_Å": 2.1}, {"top_eV": 5.72, "top_is": "the highest point of a pull or a band, as no saddle converged", "neighbours_at_the_top_Å": "O 1.78, O 1.84, O 2.05, O 2.12, O 2.21", "next_site_eV": 4.1, "neighbours_there_Å": "O 1.76, O 1.84, O 1.86, O 2.31, O 2.36, O 2.40", "guest_moves_Å": 0.4, "film's_largest_move_Å": 1.7, "lesser_sites_passed": 1}, {"top_eV": 6.89, "top_is": "the highest point of a pull or a band, as no saddle converged", "neighbours_at_the_top_Å": "O 1.78, O 1.79, O 2.21, O 2.35", "next_site_eV": 3.08, "neighbours_there_Å": "O 1.61, O 1.81, O 1.91, O 2.31, O 2.35, O 2.63", "guest_moves_Å": 4.1, "film's_largest_move_Å": 5.2, "lesser_sites_passed": 3}, {"top_eV": 6.5, "top_is": "the highest point of a pull or a band, as no saddle converged", "neighbours_at_the_top_Å": "O 1.62, O 1.87, O 1.92, O 2.13, O 2.64", "next_site_eV": 3.72, "neighbours_there_Å": "O 1.62, O 1.83, O 1.95, O 2.15, O 2.47", "guest_moves_Å": 4.4, "film's_largest_move_Å": 4.2, "lesser_sites_passed": 3}], "film's_bonds_changed_at_the_end": {"broken": {"Si–O": 5, "P–O": 3}, "made": {"Si–O": 4, "Si–P": 1, "B–O": 1, "P–O": 2}}, "lasting_change_in_the_film_eV": 0.43}}}, "doubts": ["Some of these results are doubtful; see the notes after them."], "notes_on_the_results": {"doubts": ["In cell 1 the guest leaves the film damaged, so a lower way probably exists, which may be a collective one.", "At the highest top in cell 2, in r²SCAN, r²SCAN+rVV10, PBEsol, HSE06 and DD-PBE0, much of the spin lies in the film, away from the guest.", "At the highest top in cell 2, the state in r²SCAN, r²SCAN+rVV10, PBEsol, HSE06 and DD-PBE0 has opposite spins on different atoms, but the structure was found without spin.", "The highest top in cell 2 is the highest point of a pull or a band, as no saddle converged, so it's rough.", "In cell 2 the single points put the barrier far from the search's own, so an electronic state probably differs."]}, "run_times": ["further relaxations at one charge, in r²SCAN at the searches' cutoff, in our DFT code, 2 runs (114 atoms): 155 to 284 s each on one H100.", "a stretch of the search for hops, in r²SCAN at the searches' cutoff, in our DFT code, 6 runs (114 atoms): 401 to 4,226 s each on one H100.", "searches for saddles and their ends with a learned potential, and not DFT, 4 runs (114 atoms): 411 to 803 s each on one shared H100.", "saddles from proposed paths, in r²SCAN at the searches' cutoff, in our DFT code, 2 runs (114 atoms): 236 to 538 s each on one H100.", "single points in r²SCAN, with the search for lower states, in our DFT code, 8 runs (113 to 114 atoms): 115 to 1,351 s each on 8 vCPUs (AMD EPYC 9755).", "single points in r²SCAN, then r²SCAN+rVV10, then PBEsol, with the search for lower states, in our DFT code, 6 runs (114 atoms): 197 to 595 s each on 8 vCPUs (AMD EPYC 9755).", "single points in HSE06, then DD-PBE0, with the search for lower states, in our DFT code, 6 runs (114 atoms): 33 to 55 s each on one H100.", "relaxations of the film with the guest taken out, in r²SCAN at the searches' cutoff, in our DFT code, 2 runs (113 atoms): 650 to 1,016 s each on 4 vCPUs (AMD EPYC 9755)."]}